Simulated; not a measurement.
{"formula": "TiS3", "space_group": "P2_1/m", "property": "point defect", "of": {"defect": "P on S's site", "site": ["S", "2e", 0.0293, 0.25, 0.822]}, "method": {"name": "HSE06 supercell at one k-point, with the atoms held where r²SCAN+rVV10 left them after a search in PBEsol, and corrected for its size", "program": "VASP 6.6.1, with our DFT code for the band gap and the permittivities, and pydefect 0.10.1 for the correction", "known_error": "Only two deep acceptors' levels were checked, which were 0.06 and 0.13 eV deeper than measured."}, "notes": ["Only the nearest neighbours are listed, so longer bonds may be left out."], "caution": "Some of these results are doubtful; see the notes after them.", "structure": {"cell": {"a": 4.996, "b": 3.403, "c": 8.818, "beta": 97.44}, "sites": [["Ti", "2e", 0.2155, 0.25, 0.3476], ["S", "2e", 0.0293, 0.25, 0.822], ["S", "2e", 0.6227, 0.25, 0.8254], ["S", "2e", 0.7381, 0.25, 0.4498]], "relaxed_in": "r²SCAN+rVV10", "starting_structure": "a measured one from the Crystallography Open Database"}, "values": {"host_band_gap_eV": 1.09}, "ground_state": {"method": "r²SCAN+rVV10", "program": "our DFT code", "energy_above_hull_meV_per_atom": 0, "magnetic_order": "none"}, "notes_on_the_results": {"notes": ["Charges from +3 to −1 were calculated, in a supercell of 48 atoms whose images lie 9.6 Å apart. There, at one mean-value k-point, away from Γ, VASP relaxed 16 defect structures with PBEsol, and then, with r²SCAN+rVV10, the best at each charge that the defect held. A relaxation stops, often at its first step in the second functional, once it is predicted to gain under 4 meV more in the first or 8 meV in the second, and that gain is counted. One that runs out of steps may have up to 50 meV left. The size correction (after Kumagai and Oba) uses a static permittivity of 7 to 21 by axis, from our DFT code's perturbation theory with r²SCAN. That functional gives this crystal a direct gap of only 0.52 eV, so the permittivity is a rough one, from a coarse k-mesh that avoids the points of high symmetry. Of three sites it is on the one that is lowest at a charge of −1, by 0.03 and 0.62 eV in PBEsol. Its other charges were started only there, and on another site its levels may differ.", "VASP then ran HSE06 on five of the defect's structures and on the perfect cell, with the atoms held. Those are the states that were stable in r²SCAN or might become so, and the hybrid hasn't tested any other charge. The valence-band top is the perfect cell's highest level, moved by r²SCAN's step from its k-point to the true top, and the gap of 1.1 eV is HSE06's by our DFT code.", "As the Fermi level rises through the gap, the defect's charge goes from +3 to +1, then 0, then −1. (+3/+1) lies 0.27 eV above the valence-band top and 0.82 eV below the conduction-band bottom. It takes more than one electron at once (negative U), and there the charge +2 lies 0.31 eV higher. (+1/0) lies 0.40 eV above the valence-band top and 0.69 eV below the conduction-band bottom. (0/−1) lies 0.55 eV above the valence-band top and 0.54 eV below the conduction-band bottom.", "Counting from the valence-band top, the study from r²SCAN+rVV10's energies, in the same gap, has (+3/+1) at 0.15 eV; (+1/0) at 0.28 eV; (0/−1) at 0.53 eV.", "At a charge of −1, it has 1 S at 2.07 Å and 2 Ti at 2.47 Å, where S had 1 S at 2.04 Å and 2 Ti at 2.48 Å. At a charge of 0, with one unpaired electron and 66% of the atoms' spin on one Ti and one P, it has 1 S at 2.03 Å and 2 Ti at 2.47 to 2.59 Å, where S had 1 S at 2.04 Å and 2 Ti at 2.48 Å. At a charge of +1, it has 2 S at 2.04 to 2.33 Å and 1 Ti at 2.42 Å, where S had 1 S at 2.04 Å and 2 Ti at 2.48 Å, and lies 0.7 Å off the site. At a charge of +3, it has 3 S at 2.07 to 2.22 Å, where S had 1 S at 2.04 Å and 2 Ti at 2.48 Å, and lies 1.1 Å off the site.", "That near the valence-band top, and at so high a charge, (+3/+1) may not lie in the gap at all, given the error of the correction for the cell's size.", "The charge 0 is stable by only 0.08 eV, which is within this method's error, so it may not be stable at all.", "The remaining notes are on the crystal's structure and ground state.", "Learned potentials relaxed some other structures of this formula and put them higher, and DFT didn't calculate them, so one may still be lower.", "In r²SCAN+rVV10, a gap as narrow as this crystal's is often half the real one, or less."]}, "run_times": {"this_property": ["Our DFT code, r²SCAN single point, 2 runs (8 atoms): 4 s (72 k-points) and 7 s (288 k-points) on 4 vCPUs.", "Our DFT code, r²SCAN single point with band energies, 4 runs (8 atoms, 150 k-points): from 5 s (bands at 4 k-points) to 11 s (bands at 244 k-points) on 4 vCPUs, summing to 31 s.", "Our DFT code, HSE06 single point with band energies (8 atoms, 120 k-points, bands at 2 k-points): 48 s on 16 vCPUs (AMD EPYC).", "Our DFT code, r²SCAN DFPT permittivity and Born charges with their ground state (8 atoms, 70 k-points): 3.3 min on 4 vCPUs (Intel Xeon 6975P-C).", "Our DFT code, r²SCAN DFPT Γ-point phonons with their ground state (8 atoms, 70 k-points): 9.9 min on 4 vCPUs (Intel Xeon 6975P-C).", "pydefect, finite-size charge corrections, 21 runs: 2 to 3 s each on 4 vCPUs (AMD EPYC), summing to 53 s.", "Its runs, timed or not, include those on the perfect crystal, and the semilocal search for the defect's structures."]}}